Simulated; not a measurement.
{"series": "Monolayers of SnS's type, with Ge and X above, Pb and X below", "what_changes": "the element X", "about": "These values are gathered from the members' own records, and the series may have further members that aren't given here. A pair of members is compared in the methods that have both. The methods disagree on it if two put it in opposite orders, each by more than any stated margin, and it's otherwise too close to tell if one is within that margin. Signs are counted likewise. A percentage is null where the mean size is within the margin. Agreement between methods doesn't show that they're right.", "quantities": [{"quantity": "the size of the polarisation along x, in pC/m", "methods_and_checks": ["Plane-wave PAW DFT in VASP, for free-standing layers with static nuclei, each in its method's own structure. Any values in HSE06 or the RPA are instead single points on the r²SCAN+rVV10 structures. Each layer's type of structure is assumed, and it may never have been made in that form. The layer has two puckered planes, in a rectangular cell of 4 atoms. Its polar shift is the metals' along x (armchair), against the chalcogens that they face across the layer. The barrier is the top of the path over the polar form, with that form's lattice held. A free lattice could instead turn its polar axis by way of the form with the shift along the diagonal, which lies far lower. Polarisations, energies and gaps weren't checked against measurements. r²SCAN+rVV10's polar displacements are 21% off those measured in bulk crystals."], "members": [{"member": "PbGeSe₂ (Ge and Se above, Pb and Se below)", "note": "In r²SCAN+rVV10 another form lies lower.", "r²SCAN+rVV10": 304.0, "r²SCAN": 324.0, "PBEsol": 239.0, "LDA": 238.0, "HSE06": 300.0}, {"member": "PbGeS₂ (Ge and S above, Pb and S below)", "note": "In r²SCAN+rVV10 another form lies lower.", "r²SCAN+rVV10": 334.0, "r²SCAN": 356.0, "PBEsol": 262.0, "LDA": 259.0, "HSE06": 331.0}, {"member": "PbGeTe₂ (Ge and Te above, Pb and Te below)", "note": "In r²SCAN+rVV10 another form lies lower.", "r²SCAN+rVV10": 277.0, "r²SCAN": 295.0, "PBEsol": 221.0, "LDA": 222.0, "HSE06": 272.0}], "agreement": {"margin": 2.0, "all methods": {"on_each_member's_sign": {"agree": 3, "disagree": 0}, "on_each_pair's_order": {"agree": 3, "disagree": 0}}, "r²SCAN against r²SCAN+rVV10": {"on_each_member's_sign": {"agree": 3, "disagree": 0}, "on_each_pair's_order": {"agree": 3, "disagree": 0}, "mean_difference": 20.0, "mean_absolute_difference_as_percent_of_the_mean_size": 6.6, "mean_absolute_difference_in_changes_between_members_as_percent_of_their_mean_size": 7.0}, "PBEsol against r²SCAN+rVV10": {"on_each_member's_sign": {"agree": 3, "disagree": 0}, "on_each_pair's_order": {"agree": 3, "disagree": 0}, "mean_difference": -64.3, "mean_absolute_difference_as_percent_of_the_mean_size": 21.1, "mean_absolute_difference_in_changes_between_members_as_percent_of_their_mean_size": 28.1}, "LDA against r²SCAN+rVV10": {"on_each_member's_sign": {"agree": 3, "disagree": 0}, "on_each_pair's_order": {"agree": 3, "disagree": 0}, "mean_difference": -65.3, "mean_absolute_difference_as_percent_of_the_mean_size": 21.4, "mean_absolute_difference_in_changes_between_members_as_percent_of_their_mean_size": 35.1}, "HSE06 against r²SCAN+rVV10": {"on_each_member's_sign": {"agree": 3, "disagree": 0}, "on_each_pair's_order": {"agree": 3, "disagree": 0}, "mean_difference": -4.0, "mean_absolute_difference_as_percent_of_the_mean_size": 1.3, "mean_absolute_difference_in_changes_between_members_as_percent_of_their_mean_size": 3.5}}}, {"quantity": "the barrier to uniform reversal with the lattice held, in meV per cell", "methods_and_checks": ["Plane-wave PAW DFT in VASP, for free-standing layers with static nuclei, each in its method's own structure. Any values in HSE06 or the RPA are instead single points on the r²SCAN+rVV10 structures. Each layer's type of structure is assumed, and it may never have been made in that form. The layer has two puckered planes, in a rectangular cell of 4 atoms. Its polar shift is the metals' along x (armchair), against the chalcogens that they face across the layer. The barrier is the top of the path over the polar form, with that form's lattice held. A free lattice could instead turn its polar axis by way of the form with the shift along the diagonal, which lies far lower. Polarisations, energies and gaps weren't checked against measurements. r²SCAN+rVV10's polar displacements are 21% off those measured in bulk crystals."], "members": [{"member": "PbGeSe₂ (Ge and Se above, Pb and Se below)", "note": "In r²SCAN+rVV10 another form lies lower.", "r²SCAN+rVV10": 152.78, "r²SCAN": 194.05, "PBEsol": 54.48, "LDA": 46.91, "HSE06": 150.74}, {"member": "PbGeS₂ (Ge and S above, Pb and S below)", "note": "In r²SCAN+rVV10 another form lies lower.", "r²SCAN+rVV10": 208.98, "r²SCAN": 263.37, "PBEsol": 80.91, "LDA": 69.8, "HSE06": 207.79}, {"member": "PbGeTe₂ (Ge and Te above, Pb and Te below)", "note": "In r²SCAN+rVV10 another form lies lower.", "r²SCAN+rVV10": 92.77, "r²SCAN": 123.04, "PBEsol": 29.79, "LDA": 24.93, "HSE06": 92.95}], "agreement": {"margin": 0.5, "all methods": {"on_each_member's_sign": {"agree": 3, "disagree": 0}, "on_each_pair's_order": {"agree": 3, "disagree": 0}}, "r²SCAN against r²SCAN+rVV10": {"on_each_member's_sign": {"agree": 3, "disagree": 0}, "on_each_pair's_order": {"agree": 3, "disagree": 0}, "mean_difference": 42.0, "mean_absolute_difference_as_percent_of_the_mean_size": 27.7, "mean_absolute_difference_in_changes_between_members_as_percent_of_their_mean_size": 20.8}, "PBEsol against r²SCAN+rVV10": {"on_each_member's_sign": {"agree": 3, "disagree": 0}, "on_each_pair's_order": {"agree": 3, "disagree": 0}, "mean_difference": -96.5, "mean_absolute_difference_as_percent_of_the_mean_size": 63.7, "mean_absolute_difference_in_changes_between_members_as_percent_of_their_mean_size": 56.0}, "LDA against r²SCAN+rVV10": {"on_each_member's_sign": {"agree": 3, "disagree": 0}, "on_each_pair's_order": {"agree": 3, "disagree": 0}, "mean_difference": -104.0, "mean_absolute_difference_as_percent_of_the_mean_size": 68.8, "mean_absolute_difference_in_changes_between_members_as_percent_of_their_mean_size": 61.4}, "HSE06 against r²SCAN+rVV10": {"on_each_member's_sign": {"agree": 3, "disagree": 0}, "on_each_pair's_order": {"agree": 3, "disagree": 0}, "mean_difference": -1.02, "mean_absolute_difference_as_percent_of_the_mean_size": 0.8, "mean_absolute_difference_in_changes_between_members_as_percent_of_their_mean_size": 1.9}}}, {"quantity": "the energy with no polar shift over the polar form's, on that form's lattice, in meV per cell", "methods_and_checks": ["Plane-wave PAW DFT in VASP, for free-standing layers with static nuclei, each in its method's own structure. Any values in HSE06 or the RPA are instead single points on the r²SCAN+rVV10 structures. Each layer's type of structure is assumed, and it may never have been made in that form. The layer has two puckered planes, in a rectangular cell of 4 atoms. Its polar shift is the metals' along x (armchair), against the chalcogens that they face across the layer. The barrier is the top of the path over the polar form, with that form's lattice held. A free lattice could instead turn its polar axis by way of the form with the shift along the diagonal, which lies far lower. Polarisations, energies and gaps weren't checked against measurements. r²SCAN+rVV10's polar displacements are 21% off those measured in bulk crystals."], "members": [{"member": "PbGeSe₂ (Ge and Se above, Pb and Se below)", "note": "In r²SCAN+rVV10 another form lies lower.", "r²SCAN+rVV10": 220.46, "r²SCAN": 269.48, "PBEsol": 94.6, "LDA": 82.32, "HSE06": 211.54}, {"member": "PbGeS₂ (Ge and S above, Pb and S below)", "note": "In r²SCAN+rVV10 another form lies lower.", "r²SCAN+rVV10": 281.95, "r²SCAN": 344.02, "PBEsol": 128.53, "LDA": 111.28, "HSE06": 273.18}, {"member": "PbGeTe₂ (Ge and Te above, Pb and Te below)", "note": "In r²SCAN+rVV10 another form lies lower.", "r²SCAN+rVV10": 151.7, "r²SCAN": 191.68, "PBEsol": 57.13, "LDA": 48.99, "HSE06": 150.58}], "agreement": {"margin": 0.5, "all methods": {"on_each_member's_sign": {"agree": 3, "disagree": 0}, "on_each_pair's_order": {"agree": 3, "disagree": 0}}, "r²SCAN against r²SCAN+rVV10": {"on_each_member's_sign": {"agree": 3, "disagree": 0}, "on_each_pair's_order": {"agree": 3, "disagree": 0}, "mean_difference": 50.4, "mean_absolute_difference_as_percent_of_the_mean_size": 23.1, "mean_absolute_difference_in_changes_between_members_as_percent_of_their_mean_size": 17.0}, "PBEsol against r²SCAN+rVV10": {"on_each_member's_sign": {"agree": 3, "disagree": 0}, "on_each_pair's_order": {"agree": 3, "disagree": 0}, "mean_difference": -125.0, "mean_absolute_difference_as_percent_of_the_mean_size": 57.2, "mean_absolute_difference_in_changes_between_members_as_percent_of_their_mean_size": 45.2}, "LDA against r²SCAN+rVV10": {"on_each_member's_sign": {"agree": 3, "disagree": 0}, "on_each_pair's_order": {"agree": 3, "disagree": 0}, "mean_difference": -137.0, "mean_absolute_difference_as_percent_of_the_mean_size": 62.9, "mean_absolute_difference_in_changes_between_members_as_percent_of_their_mean_size": 52.2}, "HSE06 against r²SCAN+rVV10": {"on_each_member's_sign": {"agree": 3, "disagree": 0}, "on_each_pair's_order": {"agree": 3, "disagree": 0}, "mean_difference": -6.27, "mean_absolute_difference_as_percent_of_the_mean_size": 2.9, "mean_absolute_difference_in_changes_between_members_as_percent_of_their_mean_size": 6.0}}}, {"quantity": "the polar shift along x, in Å", "methods_and_checks": ["Plane-wave PAW DFT in VASP, for free-standing layers with static nuclei, each in its method's own structure. Any values in HSE06 or the RPA are instead single points on the r²SCAN+rVV10 structures. Each layer's type of structure is assumed, and it may never have been made in that form. The layer has two puckered planes, in a rectangular cell of 4 atoms. Its polar shift is the metals' along x (armchair), against the chalcogens that they face across the layer. The barrier is the top of the path over the polar form, with that form's lattice held. A free lattice could instead turn its polar axis by way of the form with the shift along the diagonal, which lies far lower. Polarisations, energies and gaps weren't checked against measurements. r²SCAN+rVV10's polar displacements are 21% off those measured in bulk crystals."], "members": [{"member": "PbGeSe₂ (Ge and Se above, Pb and Se below)", "note": "In r²SCAN+rVV10 another form lies lower.", "r²SCAN+rVV10": 0.379, "r²SCAN": 0.422, "PBEsol": 0.278, "LDA": 0.263}, {"member": "PbGeS₂ (Ge and S above, Pb and S below)", "note": "In r²SCAN+rVV10 another form lies lower.", "r²SCAN+rVV10": 0.423, "r²SCAN": 0.47, "PBEsol": 0.31, "LDA": 0.291}, {"member": "PbGeTe₂ (Ge and Te above, Pb and Te below)", "note": "In r²SCAN+rVV10 another form lies lower.", "r²SCAN+rVV10": 0.332, "r²SCAN": 0.37, "PBEsol": 0.241, "LDA": 0.229}], "agreement": {"margin": 0.01, "all methods": {"on_each_member's_sign": {"agree": 3, "disagree": 0}, "on_each_pair's_order": {"agree": 3, "disagree": 0}}, "r²SCAN against r²SCAN+rVV10": {"on_each_member's_sign": {"agree": 3, "disagree": 0}, "on_each_pair's_order": {"agree": 3, "disagree": 0}, "mean_difference": 0.0427, "mean_absolute_difference_as_percent_of_the_mean_size": 11.3, "mean_absolute_difference_in_changes_between_members_as_percent_of_their_mean_size": 9.9}, "PBEsol against r²SCAN+rVV10": {"on_each_member's_sign": {"agree": 3, "disagree": 0}, "on_each_pair's_order": {"agree": 3, "disagree": 0}, "mean_difference": -0.102, "mean_absolute_difference_as_percent_of_the_mean_size": 26.9, "mean_absolute_difference_in_changes_between_members_as_percent_of_their_mean_size": 24.2}, "LDA against r²SCAN+rVV10": {"on_each_member's_sign": {"agree": 3, "disagree": 0}, "on_each_pair's_order": {"agree": 3, "disagree": 0}, "mean_difference": -0.117, "mean_absolute_difference_as_percent_of_the_mean_size": 31.0, "mean_absolute_difference_in_changes_between_members_as_percent_of_their_mean_size": 31.9}}}, {"quantity": "the gap, in eV", "methods_and_checks": ["Plane-wave PAW DFT in VASP, for free-standing layers with static nuclei, each in its method's own structure. Any values in HSE06 or the RPA are instead single points on the r²SCAN+rVV10 structures. Each layer's type of structure is assumed, and it may never have been made in that form. The layer has two puckered planes, in a rectangular cell of 4 atoms. Its polar shift is the metals' along x (armchair), against the chalcogens that they face across the layer. The barrier is the top of the path over the polar form, with that form's lattice held. A free lattice could instead turn its polar axis by way of the form with the shift along the diagonal, which lies far lower. Polarisations, energies and gaps weren't checked against measurements. r²SCAN+rVV10's polar displacements are 21% off those measured in bulk crystals."], "members": [{"member": "PbGeSe₂ (Ge and Se above, Pb and Se below)", "note": "In r²SCAN+rVV10 another form lies lower.", "r²SCAN+rVV10": 1.257, "r²SCAN": 1.31, "PBEsol": 0.991, "LDA": 0.948, "HSE06": 1.479}, {"member": "PbGeS₂ (Ge and S above, Pb and S below)", "note": "In r²SCAN+rVV10 another form lies lower.", "r²SCAN+rVV10": 1.541, "r²SCAN": 1.595, "PBEsol": 1.244, "LDA": 1.214, "HSE06": 1.837}, {"member": "PbGeTe₂ (Ge and Te above, Pb and Te below)", "note": "In r²SCAN+rVV10 another form lies lower.", "r²SCAN+rVV10": 1.229, "r²SCAN": 1.271, "PBEsol": 0.995, "LDA": 0.943, "HSE06": 1.402}], "agreement": {"margin": 0.02, "all methods": {"on_each_member's_sign": {"agree": 3, "disagree": 0}, "on_each_pair's_order": {"agree": 2, "disagree": 0, "too_close_to_tell": 1}}, "r²SCAN against r²SCAN+rVV10": {"on_each_member's_sign": {"agree": 3, "disagree": 0}, "on_each_pair's_order": {"agree": 3, "disagree": 0}, "mean_difference": 0.0497, "mean_absolute_difference_as_percent_of_the_mean_size": 3.7, "mean_absolute_difference_in_changes_between_members_as_percent_of_their_mean_size": 3.8}, "PBEsol against r²SCAN+rVV10": {"on_each_member's_sign": {"agree": 3, "disagree": 0}, "on_each_pair's_order": {"agree": 2, "disagree": 0, "too_close_to_tell": 1}, "mean_difference": -0.266, "mean_absolute_difference_as_percent_of_the_mean_size": 19.8, "mean_absolute_difference_in_changes_between_members_as_percent_of_their_mean_size": 20.2}, "LDA against r²SCAN+rVV10": {"on_each_member's_sign": {"agree": 3, "disagree": 0}, "on_each_pair's_order": {"agree": 2, "disagree": 0, "too_close_to_tell": 1}, "mean_difference": -0.307, "mean_absolute_difference_as_percent_of_the_mean_size": 22.9, "mean_absolute_difference_in_changes_between_members_as_percent_of_their_mean_size": 13.1}, "HSE06 against r²SCAN+rVV10": {"on_each_member's_sign": {"agree": 3, "disagree": 0}, "on_each_pair's_order": {"agree": 3, "disagree": 0}, "mean_difference": 0.23, "mean_absolute_difference_as_percent_of_the_mean_size": 17.2, "mean_absolute_difference_in_changes_between_members_as_percent_of_their_mean_size": 39.4}}}]}